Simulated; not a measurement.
{"material": "amorphous Hf₅₆Y₃₄Ta₁₀ oxide", "nominal_atomic_percent": {"Hf": 19.44, "O": 65.28, "Ta": 3.47, "Y": 11.81}, "how_its_cells_were_made": "The learned potential PET-MAD-S 1.6 cooled 6 melts of about 100 atoms (starting temperature 4300 to 4500 K) at 97 to 300 K/ps, with its pressure corrected to DFT's, to 45% of their starting temperature, and then to 300 K in a few ps. VASP, in r²SCAN+rVV10 without spin, then relaxed each glass's atoms and volume at 0 K. Springs kept the hot anions from pairing. So fast a quench leaves more disorder than a real glass has, and the composition may really crystallise or unmix.", "cell": "Number 2 of 6. One cell's values scatter about the glass's.", "atoms_in_the_cell": {"Hf": 20, "O": 64, "Ta": 3, "Y": 11}, "structure": {"method": "A learned potential's quench, last relaxed in r²SCAN+rVV10 by our DFT code.", "cubic_cell_side_angstrom": 10.798, "positions_angstrom": {"Hf": [[9.33, 2.98, 4.83], [10.14, 3.55, 7.92], [5.3, 1.35, 0.3], [7.22, 2.32, 7.58], [4.59, 5.98, 7.7], [10.54, 5.83, 3.77], [8.09, 10.02, 0.96], [4.46, 3.17, 2.61], [9.88, 8.66, 9.29], [6.57, 4.26, 10.05], [5.78, 8.18, 5.37], [8.7, 6.32, 0.14], [9.84, 1.31, 2.29], [0.85, 10.02, 4.24], [10.17, 1.02, 9.82], [7.18, 5.63, 2.86], [5.13, 4.02, 5.63], [2.32, 0.56, 0.97], [1.16, 8.02, 1.58], [8.79, 10.45, 6.87]], "O": [[9.08, 1.7, 8.23], [3.44, 1.65, 10.31], [6.09, 2.35, 9.3], [1.96, 9.16, 5.87], [8.4, 8.61, 7.86], [9.76, 6.75, 5.54], [1.92, 9.85, 10.34], [8.59, 3.87, 6.51], [0.3, 8.08, 3.5], [3.58, 3.57, 4.44], [0.87, 7.96, 8.61], [8.05, 8.38, 10.57], [4.7, 6.16, 5.56], [5.65, 6.58, 1.84], [9.99, 10.02, 10.78], [8.33, 2.06, 3.28], [6.41, 10.48, 10.71], [0.89, 6.02, 2.11], [9.42, 10.22, 2.6], [5.95, 2.23, 5.91], [4.12, 10.64, 1.2], [5.59, 1.5, 2.45], [9.59, 6.52, 8.95], [7.03, 0.18, 7.85], [1.41, 10.02, 2.23], [3.69, 9.81, 8.04], [8.28, 3.94, 8.94], [6.97, 9.55, 2.61], [0.13, 2.97, 6.17], [0.65, 2.43, 9.0], [8.75, 4.74, 3.94], [7.1, 6.2, 9.58], [7.41, 9.54, 5.38], [5.95, 7.55, 7.34], [0.68, 5.16, 7.95], [4.97, 10.29, 5.59], [3.0, 7.14, 7.84], [8.83, 6.83, 2.27], [4.7, 4.99, 9.46], [0.46, 1.72, 0.79], [4.48, 8.16, 10.12], [4.43, 8.27, 3.97], [10.33, 10.38, 8.29], [2.52, 0.4, 4.56], [5.31, 3.43, 0.75], [2.15, 7.11, 10.52], [3.65, 4.26, 7.08], [6.27, 4.66, 7.26], [7.08, 7.02, 4.42], [3.28, 4.79, 2.08], [7.64, 4.79, 0.97], [5.9, 4.27, 3.7], [10.56, 7.46, 0.15], [0.07, 1.16, 4.05], [8.36, 1.35, 5.77], [10.07, 9.69, 5.46], [8.65, 1.21, 0.52], [2.09, 4.63, 10.23], [10.36, 4.9, 10.78], [0.19, 3.69, 3.44], [1.49, 5.87, 4.86], [3.05, 7.64, 1.95], [2.84, 1.51, 6.9], [2.66, 2.19, 2.24]], "Ta": [[2.83, 8.59, 9.24], [3.27, 10.59, 6.26], [0.72, 5.98, 9.71]], "Y": [[6.41, 9.1, 8.92], [8.01, 6.13, 7.4], [3.95, 6.01, 0.44], [1.77, 2.47, 4.82], [5.0, 8.77, 1.91], [1.27, 3.91, 1.42], [8.77, 8.49, 3.99], [3.33, 6.29, 3.76], [2.82, 3.03, 8.7], [6.68, 0.69, 4.32], [0.93, 7.18, 6.48]]}}, "density": {"method": "The volume that VASP's r²SCAN+rVV10 gave after the learned potential's quench.", "known_error": "It was 4% from the measured density (root mean square) in 45 oxide glasses and dense films.", "g_per_cm3": 8.07}, "thermal_conductivity": {"method": "Calculated by the harmonic theory of Allen and Feldman, in r²SCAN+rVV10 without spin, by our plane-wave PAW DFT code. That relaxed the cell's atoms again at its volume, to 0.003 eV/Å, and found its force constants by perturbation theory, at 500 eV and Γ. They were interpolated to 4×4×4 wavevectors, with the long-ranged forces of the Born charges. A mode's diffusivity sums its couplings to the others by the heat flux, and we gave that sum's delta function a Gaussian's standard deviation of 1.1 meV, which is four spacings of the lower half of the modes. The modes have Bose–Einstein statistics, and the structure is frozen at every temperature. Anharmonicity, the long free paths of sound waves, any electrons' heat and a film's interfaces are left out.", "known_error": "It usually reads low, and it failed its check on films. For about 55 bulk oxide glasses at room temperature, it gave a median 0.8 of the measured value, and 0.65 to 1.1 for eight in ten. About a quarter of those were measured as diffusivities, which we multiplied by our own heat capacities. For 19 oxide and nitride films the median was 0.8 too, but that range was 0.5 to 1.6, and it predicted the changes between one laboratory's films no better than assuming none. In–Zn and In–Ga–Zn oxides read 0.45 to 0.75, and no oxide of Hf or Zr could be checked. Other temperatures are nearly unchecked, and the cold values can be much lower still, as Si₃N₄'s was at 100 K.", "at_300_k_w_per_m_k": 0.822, "along_x_y_and_z_at_300_k_w_per_m_k": [0.793, 0.83, 0.845], "by_temperature_w_per_m_k": {"100 K": 0.412, "150 K": 0.566, "200 K": 0.681, "250 K": 0.763, "300 K": 0.822, "400 K": 0.895, "500 K": 0.936, "600 K": 0.96}}, "dielectric_response": {"method": "Perturbation theory in r²SCAN+rVV10 by our DFT code, on a shifted 2×2×2 mesh, with the ions' part from the harmonic modes at Γ. One soft mode can dominate that part in a cell.", "known_error": "These weren't themselves checked against measurements. In 356 oxide cells both constants were a median 2% above those of a method in VASP, whose static constant erred by about 25% against measured oxides. That one was 1.6 to 1.8 times too high for five of nine films with much La or Zr, and only 0.4 to 0.6 of the four highest measured constants, those of Nb₂O₅, SrTa₂O₆, LaLuO₃ and a bismuth borate.", "electronic_dielectric_constant": 4.23, "static_dielectric_constant": 22.3, "mean_born_charges_e": {"Hf": 4.85, "O": -2.45, "Ta": 5.46, "Y": 3.97}}, "notes_on_the_results": {"remarks": ["2 of the 6 melts showed Bragg peaks at first, and ended amorphous only when cooled again, faster."]}, "run_times": ["r²SCAN+rVV10 relaxation, perturbation theory with a field and Allen–Feldman sums in our DFT code (98 atoms): 714 s on 16 vCPUs (AMD EPYC)."]}